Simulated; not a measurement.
{"formula": "C13H15IO4", "space_group": "P1", "property": "band gap", "method": {"name": "HSE06, without phonons or spin–orbit coupling, but for the values that name the coupling", "program": "dft", "known_error": "In our tests on crystals of molecules or rare-gas atoms, HSE06's gap was 2 to 4.6 eV narrower than our G₀W₀'s and 3.8 narrower than one measured band gap, though 0.3 above one edge of absorption."}, "notes": ["HSE06's band edges were sought on its k-mesh, at points where the ground state's bands lie at or near their edges, and where its own levels pointed to a narrower gap. So a place that symmetry doesn't fix is usually taken from those bands, and is only rough.", "The change that spin–orbit coupling makes to the gap is from HSE06 made self-consistent with it.", "Coordinates of k are in the reciprocal axes of the conventional cell."], "values": {"band_gap_eV": 4.77, "gap_type": "indirect", "valence_top_at": "near k = (0.33, −0.5, 0)", "conduction_bottom_at": "zone-boundary point k = (0, 0.5, −0.5)", "least_direct_gap_eV": 4.83, "least_direct_gap_at": "near k = (−0.3, 0.47, 0.17)", "band_gap_with_spin_orbit_eV": 4.77, "least_direct_gap_with_spin_orbit_eV": 4.82}, "structure": {"cell": {"a": 6.036, "b": 7.458, "c": 13.874, "alpha": 91.68, "beta": 92.7, "gamma": 91.1}, "sites": [["C", "1a", 0, 0, 0], ["C", "1a", -0.0093, 0.1224, 0.4679], ["C", "1a", 0.0565, 0.2425, 0.3865], ["C", "1a", 0.0777, 0.415, 0.5191], ["C", "1a", 0.1404, 0.7848, 0.2392], ["C", "1a", 0.1591, 0.8501, 0.147], ["C", "1a", 0.2344, 0.4733, 0.0081], ["C", "1a", 0.2755, 0.4072, 0.0997], ["C", "1a", 0.3032, 0.2469, 0.369], ["C", "1a", 0.3308, 0.4349, 0.526], ["C", "1a", 0.4025, 0.5598, 0.961], ["C", "1a", 0.3982, 0.2378, 0.7906], ["C", "1a", 0.4433, 0.2953, 0.4625], ["C", "1a", 0.4605, 0.9466, 0.7383], ["C", "1a", 0.485, 0.4289, 0.1459], ["C", "1a", 0.4905, 0.1196, 0.8704], ["C", "1a", 0.5282, 0.3649, 0.2468], ["C", "1a", 0.6127, 0.579, 0.0061], ["C", "1a", 0.6536, 0.5144, 0.0982], ["C", "1a", 0.7096, 0.936, 0.723], ["C", "1a", 0.7421, 0.1187, 0.882], ["C", "1a", 0.7678, 0.8919, 0.2419], ["C", "1a", 0.7867, 0.9583, 0.15], ["C", "1a", 0.8486, 0.0747, 0.7855], ["C", "1a", 0.9441, 0.8043, 0.2868], ["C", "1a", 0.9818, 0.9361, 0.1013], ["H", "1a", 0.0147, 0.0222, 0.8007], ["H", "1a", -0.0041, 0.5173, 0.5617], ["H", "1a", 0.0629, 0.1393, 0.0013], ["H", "1a", 0.0689, 0.4612, 0.974], ["H", "1a", 0.0967, 0.0071, 0.4768], ["H", "1a", 0.1177, 0.9171, 0.9614], ["H", "1a", 0.1437, 0.3437, 0.1377], ["H", "1a", 0.2753, 0.7119, 0.2727], ["H", "1a", 0.2309, 0.2819, 0.8042], ["H", "1a", 0.3097, 0.8278, 0.1089], ["H", "1a", 0.3529, 0.1129, 0.3439], ["H", "1a", 0.3697, 0.6164, 0.8908], ["H", "1a", 0.3935, 0.4274, 0.6008], ["H", "1a", 0.3645, 0.8406, 0.6987], ["H", "1a", 0.4205, 0.1461, 0.9402], ["H", "1a", 0.4407, 0.1501, 0.5806], ["H", "1a", 0.5059, 0.3521, 0.7773], ["H", "1a", 0.5857, 0.2259, 0.2447], ["H", "1a", 0.6053, 0.3482, 0.4431], ["H", "1a", 0.6596, 0.4484, 0.2841], ["H", "1a", 0.6127, 0.9048, 0.2779], ["H", "1a", 0.6476, 0.0222, 0.1137], ["H", "1a", 0.7417, 0.6511, 0.9708], ["H", "1a", 0.74, 0.9515, 0.6468], ["H", "1a", 0.8156, 0.5367, 0.1345], ["H", "1a", 0.8038, 0.2527, 0.907], ["H", "1a", 0.9229, 0.2189, 0.6734], ["H", "1a", 0.8165, 0.0805, 0.4604], ["H", "1a", 0.9281, 0.7474, 0.3572], ["H", "1a", 0.9617, 0.2153, 0.3187], ["O", "1a", -0.0044, 0.4166, 0.4233], ["O", "1a", 0.0199, 0.2407, 0.5525], ["O", "1a", 0.3283, 0.3731, 0.2964], ["O", "1a", 0.3852, 0.1174, 0.7066], ["O", "1a", 0.4149, 0.9438, 0.8359], ["O", "1a", 0.4752, 0.1335, 0.513], ["O", "1a", 0.7866, 0.9901, 0.9524], ["O", "1a", 0.8621, 0.2391, 0.7367], ["I", "1a", 0.4228, 0.7073, 0.4903], ["I", "1a", 0.8159, 0.6637, 0.7489]], "relaxed_in": "r²SCAN+rVV10", "starting_structure": "a measured one from the Crystallography Open Database"}, "ground_state": {"method": "r²SCAN+rVV10", "program": "dft", "energy_above_hull_meV_per_atom": 235, "band_gap_eV": 3.82, "band_gap_with_spin_orbit_eV": 3.81, "magnetic_order": "none"}, "run_times": {"this_property": ["HSE06 single point with band energies (66 atoms, 12 k-points, bands at 8 k-points): 72 s on 32 vCPUs (Intel Xeon).", "HSE06 single point with band energies (66 atoms, 9 k-points, bands at 4 k-points): 77 s on 16 vCPUs (Intel Xeon).", "HSE06+SOC single point with band energies (66 atoms, 9 k-points, bands at 4 k-points): 7.8 min on 32 vCPUs (Intel Xeon).", "Together these used 5.2 vCPU-hours."]}}